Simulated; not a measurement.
{"series": "Ions by the loss of NH2 from GeMeₙ(NH2)2, in the gas", "what_changes": "the number of Me ligands, n", "about": "These values are gathered from the members' own records, and the series may have further members that aren't given here. A pair of members is compared in the methods that have both. The methods disagree on it if two put it in opposite orders, each by more than any stated margin, and it's otherwise too close to tell if one is within that margin. Signs are counted likewise. A percentage is null where the mean size is within the margin. Agreement between methods doesn't show that they're right.", "quantities": [{"quantity": "the threshold at 0 K of dissociative attachment, with the electron on what is lost, in eV", "methods_and_checks": ["A threshold is the least energy that an electron has to bring for the parts at rest, with no barrier or resonance calculated, and a negative one means that the step gives out energy. Single points in PySCF, in a triple-zeta basis with diffuse functions (quadruple zeta for CCSD(T)), on ωB97X-D3(BJ) structures, with a shared spin–orbit shift and, unless the value is vertical, zero-point energy. A member may never have been made. Each ion has the lowest form that any start reached. Other isomers weren't searched for, and may lie lower. Thresholds of attachment aren't checked against measurements."], "members": [{"member": "e⁻ + Ge(NH2)2 → Ge(NH2) + NH2⁻", "ωB97M-V": 2.93, "PBE0-D3(BJ)": 2.96, "r²SCAN-D4": 2.91, "B2GP-PLYP-D3(BJ)": 2.94, "CCSD(T)": 2.89}, {"member": "e⁻ + GeMe(NH2)2 → GeMe(NH2) + NH2⁻", "ωB97M-V": 1.16, "PBE0-D3(BJ)": 1.38, "r²SCAN-D4": 1.39, "B2GP-PLYP-D3(BJ)": 1.24, "CCSD(T)": 1.15}, {"member": "e⁻ + GeMe2(NH2)2 → GeMe2(NH2) + NH2⁻", "ωB97M-V": 3.05, "PBE0-D3(BJ)": 3.05, "r²SCAN-D4": 2.93, "B2GP-PLYP-D3(BJ)": 3.07, "CCSD(T)": 3.08}], "agreement": {"margin": 0.05, "all methods": {"on_each_member's_sign": {"agree": 3, "disagree": 0}, "on_each_pair's_order": {"agree": 2, "disagree": 0, "too_close_to_tell": 1}}, "PBE0-D3(BJ) against ωB97M-V": {"on_each_member's_sign": {"agree": 3, "disagree": 0}, "on_each_pair's_order": {"agree": 3, "disagree": 0}, "mean_difference": 0.0833, "mean_absolute_difference_as_percent_of_the_mean_size": 3.5, "mean_absolute_difference_in_changes_between_members_as_percent_of_their_mean_size": 11.6}, "r²SCAN-D4 against ωB97M-V": {"on_each_member's_sign": {"agree": 3, "disagree": 0}, "on_each_pair's_order": {"agree": 2, "disagree": 0, "too_close_to_tell": 1}, "mean_difference": 0.03, "mean_absolute_difference_as_percent_of_the_mean_size": 5.2, "mean_absolute_difference_in_changes_between_members_as_percent_of_their_mean_size": 18.5}, "B2GP-PLYP-D3(BJ) against ωB97M-V": {"on_each_member's_sign": {"agree": 3, "disagree": 0}, "on_each_pair's_order": {"agree": 3, "disagree": 0}, "mean_difference": 0.0367, "mean_absolute_difference_as_percent_of_the_mean_size": 1.5, "mean_absolute_difference_in_changes_between_members_as_percent_of_their_mean_size": 3.7}, "CCSD(T) against ωB97M-V": {"on_each_member's_sign": {"agree": 3, "disagree": 0}, "on_each_pair's_order": {"agree": 3, "disagree": 0}, "mean_difference": -0.00667, "mean_absolute_difference_as_percent_of_the_mean_size": 1.1, "mean_absolute_difference_in_changes_between_members_as_percent_of_their_mean_size": 3.7}}}, {"quantity": "the threshold at 0 K of dissociative ionisation, in eV", "methods_and_checks": ["A threshold is the least energy that an electron has to bring for the parts at rest, with no barrier or resonance calculated, and a negative one means that the step gives out energy. Single points in PySCF, in a triple-zeta basis with diffuse functions (quadruple zeta for CCSD(T)), on ωB97X-D3(BJ) structures, with a shared spin–orbit shift and, unless the value is vertical, zero-point energy. A member may never have been made. Each ion has the lowest form that any start reached. Other isomers weren't searched for, and may lie lower. The check that follows covers only the members that are marked as within it. On 16 measured thresholds of dissociative ionisation (of halomethanes, three hydrides and three carbonyls), ωB97M-V is off by a mean of 0.25 eV (2.1%), which passes the limit of 3% that was set beforehand, as do its trends."], "members": [{"member": "e⁻ + Ge(NH2)2 → Ge(NH2)⁺ + NH2 + 2 e⁻", "ωB97M-V": 10.36, "PBE0-D3(BJ)": 10.39, "r²SCAN-D4": 10.42, "B2GP-PLYP-D3(BJ)": 10.39, "CCSD(T)": 10.45}, {"member": "e⁻ + GeMe(NH2)2 → GeMe(NH2)⁺ + NH2 + 2 e⁻", "ωB97M-V": 9.99, "PBE0-D3(BJ)": 9.98, "r²SCAN-D4": 9.96, "B2GP-PLYP-D3(BJ)": 10.0, "CCSD(T)": 10.1}, {"member": "e⁻ + GeMe2(NH2)2 → GeMe2(NH2)⁺ + NH2 + 2 e⁻", "ωB97M-V": 9.64, "PBE0-D3(BJ)": 9.54, "r²SCAN-D4": 9.5, "B2GP-PLYP-D3(BJ)": 9.62, "CCSD(T)": 9.75}], "agreement": {"margin": 0.05, "all methods": {"on_each_member's_sign": {"agree": 3, "disagree": 0}, "on_each_pair's_order": {"agree": 3, "disagree": 0}}, "PBE0-D3(BJ) against ωB97M-V": {"on_each_member's_sign": {"agree": 3, "disagree": 0}, "on_each_pair's_order": {"agree": 3, "disagree": 0}, "mean_difference": -0.0267, "mean_absolute_difference_as_percent_of_the_mean_size": 0.5, "mean_absolute_difference_in_changes_between_members_as_percent_of_their_mean_size": 18.1}, "r²SCAN-D4 against ωB97M-V": {"on_each_member's_sign": {"agree": 3, "disagree": 0}, "on_each_pair's_order": {"agree": 3, "disagree": 0}, "mean_difference": -0.0367, "mean_absolute_difference_as_percent_of_the_mean_size": 0.8, "mean_absolute_difference_in_changes_between_members_as_percent_of_their_mean_size": 27.8}, "B2GP-PLYP-D3(BJ) against ωB97M-V": {"on_each_member's_sign": {"agree": 3, "disagree": 0}, "on_each_pair's_order": {"agree": 3, "disagree": 0}, "mean_difference": 0.00667, "mean_absolute_difference_as_percent_of_the_mean_size": 0.2, "mean_absolute_difference_in_changes_between_members_as_percent_of_their_mean_size": 6.9}, "CCSD(T) against ωB97M-V": {"on_each_member's_sign": {"agree": 3, "disagree": 0}, "on_each_pair's_order": {"agree": 3, "disagree": 0}, "mean_difference": 0.103, "mean_absolute_difference_as_percent_of_the_mean_size": 1.0, "mean_absolute_difference_in_changes_between_members_as_percent_of_their_mean_size": 2.8}}}, {"quantity": "the threshold at 0 K of dissociative attachment, with the electron on what remains, in eV", "methods_and_checks": ["A threshold is the least energy that an electron has to bring for the parts at rest, with no barrier or resonance calculated, and a negative one means that the step gives out energy. Single points in PySCF, in a triple-zeta basis with diffuse functions (quadruple zeta for CCSD(T)), on ωB97X-D3(BJ) structures, with a shared spin–orbit shift and, unless the value is vertical, zero-point energy. A member may never have been made. Each ion has the lowest form that any start reached. Other isomers weren't searched for, and may lie lower. Thresholds of attachment aren't checked against measurements."], "members": [{"member": "e⁻ + Ge(NH2)2 → Ge(NH2)⁻ + NH2", "ωB97M-V": 3.44, "PBE0-D3(BJ)": 3.22, "r²SCAN-D4": 3.1, "B2GP-PLYP-D3(BJ)": 3.43, "CCSD(T)": 3.38}, {"member": "e⁻ + GeMe(NH2)2 → GeMe(NH2)⁻ + NH2", "ωB97M-V": 1.92, "PBE0-D3(BJ)": 1.91, "r²SCAN-D4": 1.82, "B2GP-PLYP-D3(BJ)": 1.96, "CCSD(T)": 1.9}, {"member": "e⁻ + GeMe2(NH2)2 → GeMe2(NH2)⁻ + NH2", "ωB97M-V": 2.48, "PBE0-D3(BJ)": 2.49, "r²SCAN-D4": 2.35, "B2GP-PLYP-D3(BJ)": 2.54, "CCSD(T)": 2.52}], "agreement": {"margin": 0.05, "all methods": {"on_each_member's_sign": {"agree": 3, "disagree": 0}, "on_each_pair's_order": {"agree": 3, "disagree": 0}}, "PBE0-D3(BJ) against ωB97M-V": {"on_each_member's_sign": {"agree": 3, "disagree": 0}, "on_each_pair's_order": {"agree": 3, "disagree": 0}, "mean_difference": -0.0733, "mean_absolute_difference_as_percent_of_the_mean_size": 3.1, "mean_absolute_difference_in_changes_between_members_as_percent_of_their_mean_size": 15.1}, "r²SCAN-D4 against ωB97M-V": {"on_each_member's_sign": {"agree": 3, "disagree": 0}, "on_each_pair's_order": {"agree": 3, "disagree": 0}, "mean_difference": -0.19, "mean_absolute_difference_as_percent_of_the_mean_size": 7.3, "mean_absolute_difference_in_changes_between_members_as_percent_of_their_mean_size": 15.8}, "B2GP-PLYP-D3(BJ) against ωB97M-V": {"on_each_member's_sign": {"agree": 3, "disagree": 0}, "on_each_pair's_order": {"agree": 3, "disagree": 0}, "mean_difference": 0.03, "mean_absolute_difference_as_percent_of_the_mean_size": 1.4, "mean_absolute_difference_in_changes_between_members_as_percent_of_their_mean_size": 4.6}, "CCSD(T) against ωB97M-V": {"on_each_member's_sign": {"agree": 3, "disagree": 0}, "on_each_pair's_order": {"agree": 3, "disagree": 0}, "mean_difference": -0.0133, "mean_absolute_difference_as_percent_of_the_mean_size": 1.5, "mean_absolute_difference_in_changes_between_members_as_percent_of_their_mean_size": 6.6}}}]}